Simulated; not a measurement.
{"formula": "Y2CrO6", "space_group": "I-42m", "property": "spin–orbit splittings at the band edges", "method": {"name": "r²SCAN with spin–orbit coupling", "program": "dft", "known_error": "In our tests on 11 semiconductors with no atom heavier than tellurium, r²SCAN's split-off energies were typically 5% under the measured ones (in Carrier and Wei, arXiv:cond-mat/0403409), while its gaps are usually too narrow, and its spin splittings have had only one test against measurement (Sakano et al., arXiv:1205.3005)."}, "notes": ["The bands, and so the gap, were made self-consistent with spin–orbit coupling, with no atom moved.", "Coordinates of k are in the reciprocal axes of the conventional cell.", "The remaining notes are on the crystal's structure and ground state.", "In a chromate or an alkali metal's vanadate, the gap in r²SCAN can be too wide, as four were by 15 to 23% in our tests."], "caution": "The crystal's structure or ground state is in some doubt; see the notes after the results.", "values": {"r²SCAN_gap_without_the_coupling_eV": 2.62, "r²SCAN_gap_with_the_coupling_eV": 2.62, "valence_top_at": "zone-boundary point k = (0.5, 0.5, 0.5)", "conduction_bottom_at": "Γ", "valence_spin_splitting_meV": 0, "conduction_spin_splitting_meV": 0, "conduction_spin_splitting_coefficient_α_eV_Å": "under 0.05"}, "structure": {"cell": {"a": 4.058, "c": 14.784}, "sites": [["Y", "4e", 0, 0, 0.3192], ["Cr", "2a", 0, 0, 0], ["O", "4d", 0, 0.5, 0.25], ["O", "8i", 0.2285, 0.2285, 0.0661]], "relaxed_in": "r²SCAN", "starting_structure": "a calculated one, made by putting other elements into a structure from the Materials Project or the Crystallography Open Database and relaxing it with the learned potential PET-OMat"}, "ground_state": {"method": "r²SCAN", "program": "dft", "energy_above_hull_meV_per_atom": 8, "magnetic_order": "none"}, "notes_on_the_results": {"notes": ["Without the coupling, neither edge is a threefold level that lies clear of the other bands, so no split-off energy is given.", "Spins at the valence edge: the band's two branches lie within 1 meV of each other. The edge is a valley away from the k-points at which time reversal makes them meet, so it has no linear coefficient.", "Spins at the conduction edge: the band's two branches lie within 1 meV of each other. Near Γ they have no splitting that is linear in k, or one with a coefficient under 0.05 eV Å. The fit gives about 0.015, which is too small to be resolved here.", "The remaining notes are on the crystal's structure and ground state.", "The crystal lies 8 meV per atom above another structure of this formula, one built by analogy with a form of La₂CrO₆, in space group C2/c."]}, "run_times": {"this_property": ["r²SCAN+SOC single point with band energies (9 atoms, 72 k-points, with a search for the band edges over many further k-points): 11 s on 16 vCPUs (AMD EPYC)."]}}